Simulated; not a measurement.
{"formula": "Pr3Cu3Sb4", "space_group": "I-43d", "property": "elastic stiffness", "method": {"name": "r²SCAN, from the stresses under strains of about 1% with the atoms relaxed, at 0 K", "program": "our DFT code", "known_error": "In our tests of r²SCAN on semiconductors and insulators without moments, the bulk modulus was typically 6% from the measured one (167 crystals), and the shear modulus 4%, mostly too high (57)."}, "notes": ["The constants are the independent ones, in Voigt's notation.", "The first three moduli are a polycrystal's, as Hill's means of Reuss's and Voigt's bounds, and they give the sound speeds and the Debye temperature. The hydrostatic bulk modulus is a single crystal's, in the limit of zero pressure. The minimum conductivity is Cahill's estimate of what vibrations alone would carry in the same solid fully disordered, at high temperature, and isn't the crystal's.", "An elastically stable crystal can still have unstable vibrations.", "With 4f held in the core, any softening from those electrons' order or their response to a strain is left out. In our tests on 19 such crystals of trivalent lanthanides, eight of them elements, the bulk modulus was typically 4% from the measured one.", "The values leave out spin–orbit coupling.", "The remaining notes are on the crystal's structure and ground state.", "Pr is calculated as trivalent, with its 4f electrons held in the core, so their moment and levels are left out. Its PAW file is pslibrary's, regenerated with an added f projector that was set by agreement with VASP.", "The ground state's values with spin–orbit coupling are our DFT code's without it, plus the changes that VASP finds in r²SCAN, since our DFT code can't add it with our PAW files that hold 4f electrons in the core."], "caution": "The crystal's structure or ground state is in some doubt; see the notes after the results.", "values": {"bulk_modulus_GPa": 77.1, "shear_modulus_GPa": 51.5, "young_modulus_GPa": 126, "poisson_ratio": 0.23, "elastically_stable": true, "elastic_constants_GPa": {"C11": 147, "C12": 42.0, "C44": 50.7}, "density_g_per_cm3": 7.76, "hydrostatic_bulk_modulus_GPa": 77.1, "bulk_modulus_bounds_GPa": [77.1, 77.1], "shear_modulus_bounds_GPa": [51.5, 51.5], "universal_anisotropy_index": 0.0, "bulk_over_shear_modulus": 1.5, "young_moduli_along_x_y_z_GPa": [129, 129, 129], "linear_compressibilities_along_x_y_z_per_TPa": [4.32, 4.32, 4.32], "longitudinal_sound_speed_km_per_s": 4.33, "transverse_sound_speed_km_per_s": 2.58, "mean_sound_speed_km_per_s": 2.85, "debye_temperature_K": 296, "minimum_lattice_thermal_conductivity_W_per_m_K": 0.64}, "structure": {"cell": {"a": 9.803}, "sites": [["Pr", "12a", 0.375, 0, 0.25], ["Cu", "12b", 0.875, 0, 0.25], ["Sb", "16c", 0.0783, 0.0783, 0.0783]], "relaxed_in": "r²SCAN", "starting_structure": "a calculated one from the Materials Project"}, "ground_state": {"method": "r²SCAN", "program": "our DFT code", "energy_above_hull_meV_per_atom": 4, "magnetic_order_without_4f_moments": "none"}, "notes_on_the_results": {"notes": ["The remaining notes are on the crystal's structure and ground state.", "The ground state's band edges weren't searched for again with spin–orbit coupling, so its gap with that may be too wide.", "Without spin–orbit coupling, a narrow gap in r²SCAN of a compound of Sb, Te, Hg or Tl can be too wide as well as too narrow."]}, "run_times": {"this_property": ["Our DFT code, r²SCAN relaxation in a fixed cell for the elastic constants, 2 runs (20 atoms, 8×8×8 k-mesh, 4 steps): 6.0 to 7.0 min each on 16 vCPUs (AMD EPYC)."]}}